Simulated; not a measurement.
{"formula": "Rb3Ac2BiSe6", "space_group": "C2/m", "property": "orbital make-up of the electronic states", "method": {"name": "r²SCAN+rVV10, with Löwdin's projections of the states", "program": "our DFT code", "known_error": "In our tests on 61 crystals, our DFT code and VASP agreed within 0.05 eV on a centre and 1 point on a share nine times in ten, but another choice of orbitals often changes a share by 10 to 60% of itself, and typically moves a centre by 0.1 eV, or by 0.3 for an early metal's d and 0.7 for a metal's p."}, "notes": ["Our DFT code projects the states on free atoms' orbitals, made orthogonal by Löwdin's method, and our own script averages over energy, so counts and shares are approximate.", "A shell's centre is the mean energy of the middle 80% of its filled states, over all its element's atoms, and its marks are the means around their 10% and 90% points. Its count includes its share of the bonds, so a formally empty shell has one too.", "Energies are from the valence-band top, and states are counted down to −12 eV, or −17 for Rb 4p, Bi 6s, Bi 6p, Ac 6d and Se 4p. A shell may have gaps between its marks, so its centre is a mean and needn't be a level. Weight in a distant band can pull a mark far out, and the centre too.", "The shares of the highest filled and the lowest empty state are means over any states that are degenerate with them. Those within 0.3 eV can differ, since a flatter band nearby can outweigh that state.", "The rest of the states lies in shells that aren't named, such as most elements' outer s, or in no orbital, as between the atoms. Most metals' empty p shells aren't projected on, so their neighbours' counts and shares take in part of that weight.", "The d shell of Ac is wide enough to take in part of the neighbours' states, so its weight in the filled states can be too high.", "The f shell of Ac is empty in the free atom, so its count is mixed in from other states, and its weight in the filled states depends much on the projection.", "These states are calculated without spin–orbit coupling, which would split Bi 6p, Rb 4p and Se 4p.", "The remaining notes are on the crystal's structure and ground state.", "Without spin–orbit coupling, the gap in r²SCAN+rVV10 of a compound of Pb, Bi or Po can be far wider than the real one, as it is in PbTe and Bi₂Te₃.", "With spin–orbit coupling a gap in r²SCAN+rVV10 is usually too narrow, so it needn't be nearer the real one than the gap without."], "values": {"filled_shells": {"Rb 4p": {"electrons_per_atom": 6.0, "centre_eV": -10.06, "lower_mark_eV": -10.4, "upper_mark_eV": -9.9}, "Bi 6s": {"electrons_per_atom": 2.0, "centre_eV": -9.46, "lower_mark_eV": -12.0, "upper_mark_eV": -3.2}, "Bi 6p": {"electrons_per_atom": 2.2, "centre_eV": null, "lower_mark_eV": null, "upper_mark_eV": -2.0}, "Ac 6d": {"electrons_per_atom": 1.8, "centre_eV": null, "lower_mark_eV": null, "upper_mark_eV": -0.5}, "Ac 5f": {"electrons_per_atom": 0.5, "centre_eV": -2.07, "lower_mark_eV": -10.8, "upper_mark_eV": -0.2}, "Se 4p": {"electrons_per_atom": 4.8, "centre_eV": -0.95, "lower_mark_eV": -2.4, "upper_mark_eV": -0.2}}, "shares_within_0.3_eV_of_the_valence_band_top_percent": {"Se 4p": 86, "Ac 5f": 5, "Bi 6s": 3, "Ac 6d": 3, "the rest": 3}, "shares_within_0.3_eV_of_the_conduction_band_bottom_percent": {"Ac 6d": 36, "Bi 6p": 30, "Se 4p": 12, "Ac 5f": 2, "the rest": 20}, "shares_of_the_highest_filled_state_percent": {"Se 4p": 81, "Bi 6s": 8, "Ac 5f": 6, "Ac 6d": 3, "the rest": 2}, "shares_of_the_lowest_empty_state_percent": {"Ac 6d": 68, "Se 4p": 7, "the rest": 25}}, "structure": {"cell": {"a": 7.762, "b": 13.444, "c": 8.341, "beta": 108.1}, "sites": [["Rb", "2a", 0, 0, 0], ["Rb", "4g", 0, 0.3328, 0], ["Bi", "2d", 0, 0.5, 0.5], ["Ac", "4h", 0, 0.1666, 0.5], ["Se", "4i", 0.2482, 0, 0.7093], ["Se", "8j", 0.2307, 0.3391, 0.7093]], "relaxed_in": "r²SCAN+rVV10", "starting_structure": "a calculated one from the Alexandria database"}, "ground_state": {"method": "r²SCAN+rVV10", "program": "our DFT code", "energy_above_hull_meV_per_atom": 7, "magnetic_order": "none"}, "notes_on_the_results": {"notes": ["Part of Bi 6p lies far down, among the s bands, which pull its lower mark down to −8.5 eV, and can pull its centre too, which comes out at −2.81 eV, so neither is given as a value.", "Part of Ac 6d lies far down, among the s bands, which pull its lower mark down to −11.3 eV, and can pull its centre too, which comes out at −2.73 eV, so neither is given as a value.", "The highest energy at which Rb 4p holds most of the states is −9.73 eV, and the next band begins 0.55 eV above that."]}, "run_times": {"this_property": ["Our DFT code, r²SCAN+rVV10 single point with density of states (12 atoms, 4×4×4 k-mesh, 567-point k-mesh for the density of states): 32 s on 16 vCPUs (AMD EPYC)."]}}